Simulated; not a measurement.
{"formula": "Ta2Cu3Ge", "space_group": "P6_3/mmc", "property": "optical response and colour of a metal", "method": {"name": "r²SCAN", "program": "dft", "known_error": "In our tests on 21 metals, its reflectance near 633 nm missed the measured one by 4 percentage points in the median, but by 19 to 28 in copper, TiN and AuAl₂, and in an earlier test by 38 in VN."}, "notes": ["The spectrum is that of independent particles, without local fields or spin–orbit coupling. The free electrons' damping isn't calculated, but taken as 0.1 eV. The transitions between bands are smeared by 0.1 eV, and their lifetimes, which would smooth peaks and dips, are left out.", "A reflectance is a flat surface's at normal incidence, and the colour is that of its mirror reflection in daylight. They and ε are means over polarisations. The film is free-standing and has that mean ε, and the sunlight is AM1.5G. The sphere is far smaller than the wavelength, and a value for a range is a mean over photon energy.", "r²SCAN puts the filled d bands of Cu too high, so any transitions from them begin too low, in a true metal by some tenths of an eV.", "The lowest plasmon is taken as the first energy at which ε₁ rises through zero with an ε₂ under 2, or under 5 if that zero is sharp. The strongest peak of energy loss can lie far higher. Over 8 eV ε₁ often grazes zero, so the plasmon can be many eV wide, and another zero could have counted. Its energy hasn't been tested against measurement."], "structure": {"cell": {"a": 4.911, "c": 7.909}, "sites": [["Ta", "4f", "1/3", "2/3", 0.0631], ["Cu", "6h", 0.8281, 0.6562, 0.25], ["Ge", "2a", 0, 0, 0]], "relaxed_in": "r²SCAN", "starting_structure": "a calculated one from the Alexandria database"}, "values": {"unscreened_plasma_energy_of_free_electrons_eV": 3.49, "least_unscreened_plasma_energy_over_polarisations_eV": 2.71, "polarisation_of_plasmon_and_onset": "along c", "lowest_plasmon_eV": 18.48, "interband_onset_eV": null, "reflectance_percent": {"450 nm": 47, "550 nm": 50, "633 nm": 56, "650 nm": 57}, "permittivity_at_633_nm": {"ε1": -3.4, "ε2": 18}, "interband_ε2": {"0.5 eV": 61, "0.75 eV": 43, "1 eV": 33, "1.25 eV": 37, "1.5 eV": 32, "2 eV": 18, "3 eV": 13, "5 eV": 11}, "plasmonic_quality_−ε1/ε2_at_633_nm": 0.19, "colour_CIELAB": {"L*": 76, "a*": 3, "b*": 3, "C*": 5}, "sunlight_absorbed_by_an_opaque_piece_percent": 42, "daylight_through_a_10_nm_film_percent": 27, "width_of_hyperbolic_range_eV": 0.0, "absorption_of_a_small_sphere_in_water_um2_per_um3": {"400 to 700 nm": 16, "700 to 1350 nm": 4.1}, "mean_interband_ε2_from_800_to_2500_nm": 40}, "ground_state": {"method": "r²SCAN", "program": "dft", "energy_above_hull_meV_per_atom": 87, "magnetic_order": "none"}, "notes_on_the_results": {"notes": ["The free electrons' plasma energy is 3.49 eV (2.7 across c and 4.7 along c). The plasmon is given for light polarised along c, where the crystal conducts best. That polarisation's ε₁ first rises through zero at 2.19 eV, but with an ε₂ of 14 that is too damped to count as a plasmon. The lowest zero that is sharp, or has little loss, is the plasmon at 18.48 eV.", "For light polarised along c, the ε₂ of the transitions between bands is already over 1 at 0.3 eV, the lowest energy that is looked at, so no onset is given. A clear window, in which it stays under 1 just above the plasmon, is looked for only where the plasmon lies under 5 eV.", "At 633 nm, by axis, ε is −4.8 + 21i across c and −0.63 + 14i along c. Depending on the polarisation, it reflects 59% across c and 49% along c, a contrast of 10 points.", "The absorption of a small sphere of it in water has no strong, clear peak between 0.5 and 5 eV, but rises to 42 μm² per μm³ by 5 eV. The sphere's plasmon needs ε₁ near −3.5 and a small ε₂.", "From 0.53 eV to 1.62 eV, ε₁ is negative for one polarisation and positive for another, and that is the widest of several such stretches. But to count as hyperbolic it has to be larger in size than ε₂ in both, and no such range is 0.05 eV wide. Within that stretch it comes nearest at 1.05 eV, where ε is 18 + 35i across c and −18 + 34i along c."]}, "run_times": {"this_property": ["r²SCAN single point with independent-particle optics (12 atoms, 486 k-points, 170 bands, k·p interpolation between the k-points): 4.2 min on 4 vCPUs (Intel Xeon)."]}}